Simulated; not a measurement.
{"formula": "C6H18N16O6", "space_group": "P-1", "property": "band gap", "method": {"name": "HSE06, without phonons or spin–orbit coupling, but for the values that name the coupling", "program": "dft", "known_error": ""}, "notes": ["Coordinates of k are in the reciprocal axes of the conventional cell."], "caution": "The crystal's structure or ground state is in some doubt; see the notes after the results.", "structure": {"cell": {"a": 4.638, "b": 7.467, "c": 12.629, "alpha": 64.39, "beta": 80.09, "gamma": 84.37}, "sites": [["C", "2i", 0.0884, 0.4766, 0.4543], ["C", "2i", 0.3901, 0.9543, 0.2347], ["C", "2i", 0.4044, 0.3685, 0.36], ["H", "2i", 0.0686, 0.1448, 0.155], ["H", "2i", 0.06, 0.1482, 0.9085], ["H", "2i", 0.1119, 1.015, 0.36], ["H", "2i", 0.2628, 0.2437, 0.7107], ["H", "2i", 0.2282, 0.554, 0.1158], ["H", "2i", 0.2556, 0.5243, 0.0001], ["H", "2i", 0.3354, 0.0753, 0.0619], ["H", "2i", 0.3157, 0.3081, 0.8718], ["H", "2i", 0.4072, 0.8528, 0.4109], ["O", "2i", 0.2178, 0.8557, 0.5919], ["O", "2i", 0.217, 0.6237, 0.0307], ["O", "2i", 0.2702, 0.6943, 0.7782], ["N", "2i", 0.0316, 0.5599, 0.341], ["N", "2i", 0.2381, 0.4903, 0.2797], ["N", "2i", 0.2433, 0.0586, 0.1446], ["N", "2i", 0.2803, 0.1656, 0.8873], ["N", "2i", 0.3227, 0.3522, 0.4706], ["N", "2i", 0.3466, 0.733, 0.6723], ["N", "2i", 0.3018, 0.9466, 0.3423], ["N", "2i", 0.3652, 0.1465, 0.7807]], "relaxed_in": "r²SCAN+rVV10", "starting_structure": "a calculated one from the Materials Cloud three-dimensional crystals database, as copied in the data set Massive Atomic Diversity"}, "values": {"band_gap_eV": 2.86, "gap_type": "indirect", "valence_top_at": "zone-boundary point k = (0.5, 0.5, 0.5)", "conduction_bottom_at": "zone-boundary point k = (0.5, 0, 0)", "least_direct_gap_eV": 2.9, "least_direct_gap_at": "zone-boundary point k = (0.5, 0, 0)", "band_gap_with_spin_orbit_eV": 2.86}, "ground_state": {"method": "r²SCAN+rVV10", "program": "dft", "energy_above_hull_meV_per_atom": 284, "band_gap_eV": 2.09, "magnetic_order": "none"}, "notes_on_the_results": {"notes": ["Spin–orbit coupling doesn't change the gap in r²SCAN on this structure, and so is taken not to change HSE06's.", "The remaining notes are on the crystal's structure and ground state.", "The crystal's relaxation moved far from the starting structure."]}, "run_times": {"this_property": ["HSE06 single point with band energies (46 atoms, 30 k-points, bands at 7 k-points): 23 s on 16 vCPUs (AMD EPYC).", "r²SCAN single point, 2 runs (46 atoms): 5 s (30 k-points) and 11 s (120 k-points) on 16 vCPUs (AMD EPYC).", "r²SCAN single point with band energies, 4 runs (46 atoms, 30 k-points): from 10 s (bands at 15 k-points) to 24 s (bands at 125 k-points) on 16 vCPUs (Intel Xeon), summing to 63 s.", "r²SCAN+SOC single point with band energies (46 atoms, 30 k-points, with a search for the band edges over many further k-points): 33 s on 16 vCPUs (Intel Xeon).", "Together these used 36 vCPU-minutes.", "Of these, the runs added for a study of the band edges with spin–orbit coupling (methods run: r²SCAN, r²SCAN+SOC) used 30 vCPU-minutes.", "A calculation may also rest on runs that weren't added for it."]}}